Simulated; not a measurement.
{"formula": "C6H2O2Br4", "space_group": "P2_1/c", "property": "orbital make-up of the electronic states", "method": {"name": "r²SCAN+rVV10, with Löwdin's projections of the states", "program": "our DFT code", "known_error": "In our tests on 61 crystals, our DFT code and VASP agreed within 0.05 eV on a centre and 1 point on a share nine times in ten, but another choice of orbitals often changes a share by 10 to 60% of itself, and typically moves a centre by 0.1 eV, or by 0.3 for an early metal's d and 0.7 for a metal's p."}, "notes": ["Our DFT code projects the states on free atoms' orbitals, made orthogonal by Löwdin's method, and our own script averages over energy, so counts and shares are approximate.", "A shell's centre is the mean energy of the middle 80% of its filled states, over all its element's atoms, and its marks are the means around their 10% and 90% points. Its count includes its share of the bonds, so a formally empty shell has one too.", "Energies are from the valence-band top, and states are counted down to −12 eV. A shell may have gaps between its marks, so its centre is a mean and needn't be a level. Weight in a distant band can pull a mark far out, and the centre too.", "The shares of the highest filled and the lowest empty state are means over any states that are degenerate with them. Those within 0.3 eV can differ, since a flatter band nearby can outweigh that state.", "The rest of the states lies in shells that aren't named, such as most elements' outer s, or in no orbital, as between the atoms.", "These states are calculated without spin–orbit coupling, which would split Br 4p.", "The remaining notes are on the crystal's structure and ground state.", "In a crystal of molecules, the gap in r²SCAN+rVV10 was typically 35 to 45% narrower than by G₀W₀ in our tests."], "caution": "Some of these results are doubtful; see the notes after them.", "values": {"filled_shells": {"C 2p": {"electrons_per_atom": 2.5, "centre_eV": -5.7, "lower_mark_eV": -10.2, "upper_mark_eV": -0.9}, "H 1s": {"electrons_per_atom": 0.4, "centre_eV": -8.81, "lower_mark_eV": -11.5, "upper_mark_eV": -4.5}, "O 2p": {"electrons_per_atom": 4.6, "centre_eV": -5.67, "lower_mark_eV": -10.3, "upper_mark_eV": -2.1}, "Br 4p": {"electrons_per_atom": 5.0, "centre_eV": -3.01, "lower_mark_eV": -6.1, "upper_mark_eV": -1.3}}, "shares_within_0.3_eV_of_the_valence_band_top_percent": {"C 2p": 54, "O 2p": 26, "Br 4p": 18, "the rest": 2}, "shares_within_0.3_eV_of_the_conduction_band_bottom_percent": {"Br 4p": 41, "C 2p": 25, "O 2p": 3, "the rest": 30}, "shares_of_the_highest_filled_state_percent": {"C 2p": 52, "Br 4p": 25, "O 2p": 21, "the rest": 2}, "shares_of_the_lowest_empty_state_percent": {"Br 4p": 37, "C 2p": 24, "O 2p": 2, "H 1s": 2, "the rest": 35}}, "structure": {"cell": {"a": 8.774, "b": 4.702, "c": 13.445, "beta": 126.94}, "sites": [["C", "4e", 0.067, 0.1877, 0.0978], ["C", "4e", 0.1281, 0.6511, 0.4926], ["C", "4e", 0.1984, 0.0364, 0.0918], ["H", "4e", 0.4231, 0.2224, 0.2318], ["O", "4e", 0.3887, 0.0572, 0.1781], ["Br", "4e", 0.1636, 0.0644, 0.7334], ["Br", "4e", 0.3062, 0.6423, 0.9863]], "relaxed_in": "r²SCAN+rVV10", "starting_structure": "a measured one from the Crystallography Open Database"}, "ground_state": {"method": "r²SCAN+rVV10", "program": "our DFT code", "energy_above_hull_meV_per_atom": 221, "magnetic_order": "none"}, "notes_on_the_results": {"notes": ["What a shell has below the lowest energy that is counted, as in the 2s bands of N, O and F, is left out, so its count can be short. That limit may run through a band here, so the marks and centres of C 2p, H 1s and O 2p may depend on it."]}, "run_times": {"this_property": ["Our DFT code, r²SCAN+rVV10 single point with density of states (28 atoms, 54 k-points, 504-point k-mesh for the density of states): 45 s on 16 vCPUs (AMD EPYC)."]}}